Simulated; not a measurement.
{"formula": "PdPtTe3", "space_group": "R-3", "property": "plasma frequency and Fermi velocity", "method": {"name": "r²SCAN+rVV10", "program": "The DFT code and BoltzTraP2 26.3.1", "known_error": "In our tests on 28 metals, its plasma frequencies missed the measured ones by 13% in the median and were mostly too high, most of all in the magnets Fe and FeSn, at 1.7 and 2.6 times the measured."}, "notes": ["BoltzTraP2 interpolated the bands from 3290 irreducible k-points. The sums over the Fermi surface are at 300 K, without spin–orbit coupling. The plasma frequency is Drude's, unscreened. All electrons are taken to have one mean free path λ, which isn't calculated. Correlations that make electrons heavier are left out."], "values": {"plasma_frequency_eV": 3.52, "rms_fermi_velocity_1e5_m_per_s": 5.2, "resistivity_times_mean_free_path_1e-16_ohm_m2": 21.7, "lowest_plasma_frequency_eV": 3.4, "highest_plasma_frequency_eV": 3.59, "resistivity_times_mean_free_path_along_best_axis_1e-16_ohm_m2": 21.1, "resistivity_times_mean_free_path_along_worst_axis_1e-16_ohm_m2": 23.1}, "structure": {"cell": {"a": 6.915, "c": 17.88}, "sites": [["Pd", "6c", 0, 0, 0.1481], ["Pt", "6c", 0, 0, 0.3471], ["Te", "18f", 0.0056, 0.3056, 0.2499]], "relaxed_in": "r²SCAN+rVV10", "starting_structure": "a calculated one from the Alexandria database"}, "ground_state": {"method": "r²SCAN+rVV10", "program": "dft", "energy_above_hull_meV_per_atom": 98, "magnetic_order": "none"}, "notes_on_the_results": {"notes": ["The plasma frequency is 3.59 eV in the ab plane and 3.40 along c, with a root mean square of 3.52. On their own k-mesh, these sums have 0.43 states per eV and atom at the Fermi level.", "The resistivity times λ is 21.1 × 10⁻¹⁶ Ω m² in the ab plane and 23.1 along c, with a harmonic mean of 21.7."]}, "run_times": {"this_property": ["r²SCAN+rVV10 single point with band energies, 11 runs (10 atoms, 6×6×6 k-mesh): from 8 s (bands at 56 k-points) to 54 s (bands at 320 k-points) on 16 vCPUs, summing to 6.5 min.", "BoltzTraP2, band interpolation and Boltzmann transport, 4 runs (10 atoms, 5 bands): from 3 s (56 irreducible k-points) to 12 s (1,150 irreducible k-points) on 4 vCPUs (AMD EPYC), summing to 22 s.", "BoltzTraP2, band interpolation and Boltzmann transport (10 atoms, 5 bands, 3,290 irreducible k-points): 29 s on 32 vCPUs (AMD EPYC).", "Together these used 2.0 vCPU-hours."]}}